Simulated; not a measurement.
{"formula": "CsRbZnSn", "space_group": "P2_1/m", "property": "Mössbauer parameters", "of": {"nucleus": "119Sn"}, "method": {"name": "r²SCAN", "program": "dft", "known_error": "In our tests its isomer shifts missed 27 measured ones by 0.12 mm/s on average, and its splittings were typically a quarter off, and too large for tin(II)."}, "notes": ["The parameters are for atoms at rest. Velocities are for the γ ray of 23.87 keV. The splitting has the sign of eQVzz, for the excited level's tabulated quadrupole moment Q of −132 mb (Stone, IAEA, INDC(NDS)-0833, 2021).", "The isomer shift is against CaSnO₃ or SnO₂, from the density at the nucleus by a straight line that is fitted to the measured shifts of 27 sites. How well it ranks similar crystals hasn't been tested.", "Spin–orbit coupling is left out, which can move the gradients at and beside Sn. In our tests it moved some heavy elements' by next to nothing, and Bi's in Bi₂Se₃ by over half.", "Where the asymmetry is near 1, the signs and Vzz's axis say little."], "values": {"sites": {"Sn": {"isomer_shift_mm_per_s": 1.99, "quadrupole_splitting_mm_per_s": 0.18, "Vzz_1e21_V_per_m2": -1.9, "asymmetry": 0.88, "Vzz_axis": "at 65° to its shortest bond (to Zn)"}}}, "structure": {"cell": {"a": 6.786, "b": 6.809, "c": 7.674, "beta": 110.26}, "sites": [["Cs", "2e", 0.454, 0.25, 0.8332], ["Rb", "2e", 0.7987, 0.25, 0.5144], ["Zn", "2a", 0, 0, 0], ["Sn", "2e", 0.1976, 0.25, 0.2521]], "relaxed_in": "r²SCAN", "starting_structure": "a calculated one from the Open Quantum Materials Database"}, "ground_state": {"method": "r²SCAN", "program": "dft", "energy_above_hull_meV_per_atom": 0, "magnetic_order": "none"}, "notes_on_the_results": {"notes": ["By Löwdin's projections, Sn's valence shell holds 1.65 s and 3.81 p electrons, of which the p orbital along the axis of Vzz holds 1.30 electrons, and the two across it 1.25 each on average. These counts move charge from anions to cations, so they compare only between sites with like neighbours, and to about 0.03 electron. In our tests an imbalance of under 0.2 electron followed the gradient poorly. In a few test crystals an s electron was worth about +3.6 mm/s of shift, and a p electron −0.4.", "The remaining notes are on the crystal's structure and ground state.", "At its size, the gap in r²SCAN is typically 20 to 40% too narrow, by our tests, and can be under half the real one."]}, "run_times": {"this_property": ["r²SCAN single point with electric field gradients (8 atoms, 120 k-points): 27 s on 4 vCPUs (Intel Xeon).", "r²SCAN single point (8 atoms, 120 k-points): 19 s on 4 vCPUs (AMD EPYC).", "Together these used 3.1 vCPU-minutes."]}}